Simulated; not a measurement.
{"formula": "Mn5Ni8Sn3", "space_group": "R-3m", "property": "Mössbauer parameters", "of": {"nucleus": "119Sn"}, "method": {"name": "r²SCAN", "program": "dft", "known_error": "In our tests its isomer shifts missed 27 measured ones by 0.12 mm/s on average, and its splittings were typically a quarter off, and too large for tin(II)."}, "notes": ["The parameters are for atoms at rest. Velocities are for the γ ray of 23.87 keV. The splitting has the sign of eQVzz, for the excited level's tabulated quadrupole moment Q of −132 mb (Stone, IAEA, INDC(NDS)-0833, 2021). A site's number counts its element's sites in the structure's order.", "The hyperfine field rests on the calculated magnetic order, leaves out its orbital and dipolar parts, and isn't given as a value. At Sb in Pd₂MnSb it was 15% too large (Phys. Rev. C 13, OSTI 7362589).", "The isomer shift is against CaSnO₃ or SnO₂, from the density at the nucleus by a straight line that is fitted to the measured shifts of 27 sites. How well it ranks similar crystals hasn't been tested.", "Spin–orbit coupling is left out, which can move the gradients at and beside Sn. In our tests it moved some heavy elements' by next to nothing, and Bi's in Bi₂Se₃ by over half.", "The gradients are those of the magnetic state, whose order, uneven filling of the orbitals or slight distortion can give a site a gradient or an asymmetry that the structure's symmetry forbids.", "The remaining notes are on the crystal's structure and ground state.", "r²SCAN can give a metal moments that are too large, or that the real one lacks, and can choose the wrong order."], "structure": {"cell": {"a": 4.217, "c": 41.653}, "sites": [["Mn", "3a", 0, 0, 0], ["Mn", "6c", 0, 0, 0.1246], ["Mn", "6c", 0, 0, 0.3737], ["Ni", "6c", 0, 0, 0.0599], ["Ni", "6c", 0, 0, 0.1878], ["Ni", "6c", 0, 0, 0.314], ["Ni", "6c", 0, 0, 0.4374], ["Sn", "3b", 0, 0, 0.5], ["Sn", "6c", 0, 0, 0.2506]], "relaxed_in": "r²SCAN", "starting_structure": "a calculated one from the Materials Project"}, "values": {"sites": {"Sn1": {"isomer_shift_mm_per_s": 1.25, "quadrupole_splitting_mm_per_s": -0.06, "Vzz_1e21_V_per_m2": 0.73, "asymmetry": 0, "Vzz_axis": "along c (towards a neighbouring Ni)", "contact_hyperfine_field_T": null}, "Sn2": {"isomer_shift_mm_per_s": 1.29, "quadrupole_splitting_mm_per_s": -0.11, "Vzz_1e21_V_per_m2": 1.35, "asymmetry": 0, "Vzz_axis": "along c (towards a neighbouring Ni)", "contact_hyperfine_field_T": null}}, "mean_isomer_shift_mm_per_s": 1.27}, "ground_state": {"method": "r²SCAN", "program": "dft", "energy_above_hull_meV_per_atom": 22, "magnetic_order": "ferromagnetic"}, "notes_on_the_results": {"notes": ["At Sn1 the calculation gives a contact hyperfine field of +20.0 T, counted as positive along the crystal's net spin moment.", "At Sn2, a coarser mesh of k-points changes the quadrupole splitting by 0.01 mm/s.", "At Sn2 the calculation gives a contact hyperfine field of +31.2 T, counted as positive along the crystal's net spin moment.", "By Löwdin's projections, Sn1's valence shell holds 1.43 s and 3.43 p electrons, of which the p orbital along the axis of Vzz holds 1.14 electrons, and the two across it 1.14 each on average; Sn2's valence shell holds 1.45 s and 3.45 p electrons, of which the p orbital along the axis of Vzz holds 1.14 electrons, and the two across it 1.15 each on average. These counts move charge from anions to cations, so they compare only between sites with like neighbours, and to about 0.03 electron. In our tests an imbalance of under 0.2 electron followed the gradient poorly. In a few test crystals an s electron was worth about +3.6 mm/s of shift, and a p electron −0.4."]}, "run_times": {"this_property": ["r²SCAN single point with electric field gradients, 2 runs (16 atoms, spin-polarised): 61 s (432 k-points) and 2.6 min (1,024 k-points) on 16 vCPUs (Intel Xeon).", "r²SCAN single point (16 atoms, 578 k-points, spin-polarised): 2.1 min on 16 vCPUs (Intel Xeon).", "Together these used 91 vCPU-minutes."]}}